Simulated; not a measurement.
{"formula": "Li6TcO6", "space_group": "P-1", "property": "magnetic ground state among collinear orders", "method": {"name": "r²SCAN", "program": "dft", "known_error": "On oxides and halides that come out as metals without a U in our tests, it told rightly whether a magnet has a net moment or is an antiferromagnet in 25 of 44, and gave moments to 32 of 38 that have no magnetic order. Its competing phases and elements may have used any of our builds. Put on one zero, their energies agreed within 0.13 meV per atom in nine of ten, but about one magnetic run in fifty ended in another state."}, "notes": ["The moments are spins alone, and a site's is that within a sphere whose radius is about 0.4 of its atom's shortest bond. That holds only a third to three quarters of a 4d or 5d ion's spin.", "A label such as O1 counts that element's sites, in the structure's order.", "The polarisation is averaged over about 0.1 eV.", "Without a U, r²SCAN can turn an insulating oxide or halide with moments into a metal.", "r²SCAN can give a metal moments that are too large, or that the real one lacks, and can choose the wrong order."], "caution": "Some of these results are doubtful; see the notes after them.", "values": {"magnetic_order": "ferromagnetic", "kind_of_order_is_decided_in_this_method": false, "net_moment_μB_per_formula_unit": 1.0, "magnetisation_T": 0.094, "site_moments_μB": {"Tc": 0.53, "O1": 0.05, "O2": 0.04}, "spin_polarisation_at_fermi_level_percent": 100, "whole_band_gap_of_the_insulating_spin_eV": 1.99, "list_of_orders": [{"order": "parallel spins", "energy_meV_per_magnetic_atom": 0}, {"order": "spins opposed in all of the Tc–Tc pairs at 5.47 Å and all at 5.55 Å", "energy_meV_per_magnetic_atom": 1.0}, {"order": "spins opposed in half of the Tc–Tc pairs at 5.47 Å and 1/4 at 5.55 Å", "energy_meV_per_magnetic_atom": 7.7}, {"order": "spins opposed in none of the Tc–Tc pairs at 5.47 Å and half at 5.55 Å", "energy_meV_per_magnetic_atom": 8.4}]}, "structure": {"cell": {"a": 5.467, "b": 5.553, "c": 5.546, "alpha": 62.17, "beta": 62.76, "gamma": 60.82}, "sites": [["Li", "2i", 0.0752, 0.7199, 0.504], ["Li", "2i", 0.2698, 0.4924, 0.9158], ["Li", "2i", 0.4978, 0.0899, 0.7047], ["Tc", "1a", 0, 0, 0], ["O", "2i", 0.0898, 0.3558, 0.791], ["O", "2i", 0.2091, 0.8937, 0.6521], ["O", "2i", 0.3492, 0.807, 0.0993]], "relaxed_in": "r²SCAN", "starting_structure": "a calculated one from the Open Quantum Materials Database"}, "ground_state": {"method": "r²SCAN", "program": "dft", "energy_above_hull_meV_per_atom": 60}, "notes_on_the_results": {"notes": ["By their coarse meshes of k-points, the list's energies can be several meV off.", "The magnetic order is undecided, since the lowest states are too close to rank with confidence. One of them has opposed spins and no net moment, and the values are for another.", "This is the lowest state found from ten collinear starts. The list's distances and energies, per Tc, are from rougher runs with fewer k-points, on the structure relaxed from parallel spins. With the two compared states relaxed and with the full k-points, the best other state lies 0.6 meV per Tc higher. The gap depends on the order: in r²SCAN and on the same k-points, another state, with opposed spins and no net moment, has a gap of 0.30 eV. The list leaves out further states, from +9.6 up.", "It is a half-metal, with its gap in the minority spin."]}}